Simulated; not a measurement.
{"formula": "Na5Ho4Si4O16F", "space_group": "I-4", "property": "orbital make-up of the electronic states", "method": {"name": "r²SCAN, with Löwdin's projections of the states", "program": "our DFT code", "known_error": "In our tests on 61 crystals, our DFT code and VASP agreed within 0.05 eV on a centre and 1 point on a share nine times in ten, but another choice of orbitals often changes a share by 10 to 60% of itself, and typically moves a centre by 0.1 eV, or by 0.3 for an early metal's d and 0.7 for a metal's p."}, "notes": ["Our DFT code projects the states on free atoms' orbitals, made orthogonal by Löwdin's method, and our own script averages over energy, so counts and shares are approximate.", "A shell's centre is the mean energy of the middle 80% of its filled states, over all its element's atoms, and its marks are the means around their 10% and 90% points. Its count includes its share of the bonds, so a formally empty shell has one too.", "What a shell has below the lowest energy that is counted, as in the 2s bands of N, O and F, is left out, so its count can be short.", "Energies are from the valence-band top, and states are counted down to −12 eV. A shell may have gaps between its marks, so its centre is a mean and needn't be a level. Weight in a distant band can pull a mark far out, and the centre too.", "The shares of the highest filled and the lowest empty state are means over any states that are degenerate with them. Those within 0.3 eV can differ, since a flatter band nearby can outweigh that state.", "The d shell of Ho is wide enough to take in part of the neighbours' states, so its weight in the filled states can be too high.", "The remaining notes are on the crystal's structure and ground state.", "Ho is calculated as trivalent, with its 4f electrons held in the core, so their moment and levels are left out. Its PAW file is pslibrary's, regenerated with an added f projector that was set by agreement with VASP.", "The gap in r²SCAN is usually too narrow, but the 4f levels that are left out, above all Pr's and Tb's, can really lie inside a wide gap, and make the real one narrower still."], "caution": "Some of these results are doubtful; see the notes after them.", "structure": {"cell": {"a": 11.491, "c": 5.382}, "sites": [["Na", "2a", 0, 0, 0], ["Na", "8g", 0.0892, 0.3947, 0.4903], ["Ho", "8g", 0.1153, 0.8182, 0.4757], ["Si", "8g", 0.1041, 0.2469, 0.9886], ["O", "8g", 0.0333, 0.2063, 0.7412], ["O", "8g", 0.0489, 0.1852, 0.2331], ["O", "8g", 0.1102, 0.3878, 0.0169], ["O", "8g", 0.2036, 0.7629, 0.0693], ["F", "2b", 0, 0, 0.5]], "relaxed_in": "r²SCAN", "starting_structure": "a calculated one from the Materials Project"}, "values": {"filled_shells": {"Ho 5d": {"electrons_per_atom": 1.2, "centre_eV": -2.77, "lower_mark_eV": -4.8, "upper_mark_eV": -0.8}, "Si 3p": {"electrons_per_atom": 0.9, "centre_eV": -3.58, "lower_mark_eV": -4.3, "upper_mark_eV": -2.3}, "O 2p": {"electrons_per_atom": 5.1, "centre_eV": -1.97, "lower_mark_eV": -4.4, "upper_mark_eV": -0.4}, "F 2p": {"electrons_per_atom": 5.6, "centre_eV": -3.29, "lower_mark_eV": -4.5, "upper_mark_eV": -1.6}}, "shares_within_0.3_eV_of_the_valence_band_top_percent": {"O 2p": 96, "Ho 5d": 1, "the rest": 2}, "shares_within_0.3_eV_of_the_conduction_band_bottom_percent": {"Ho 5d": 8, "O 2p": 3, "the rest": 88}, "shares_of_the_highest_filled_state_percent": {"O 2p": 96, "Ho 5d": 2, "the rest": 1}, "shares_of_the_lowest_empty_state_percent": {"Ho 5d": 6, "O 2p": 1, "the rest": 92}}, "ground_state": {"method": "r²SCAN", "program": "our DFT code", "energy_above_hull_meV_per_atom": 0, "magnetic_order_without_4f_moments": "none"}, "notes_on_the_results": {"notes": ["The rest of the states lies in shells that aren't named, such as most elements' outer s, or in no orbital, as between the atoms. At the conduction-band bottom it is so large that the named shells are a poor description. Most metals' empty p shells aren't projected on, so their neighbours' counts and shares take in part of that weight."]}, "run_times": {"this_property": ["Our DFT code, r²SCAN single point with density of states (30 atoms, 5×5×5 k-mesh, 12×12×12 k-mesh for the density of states): 2.5 min on 16 vCPUs (AMD EPYC)."]}}